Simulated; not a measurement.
{"formula": "Ti3CrRu4", "space_group": "P4/mmm", "property": "Bader charges", "method": {"name": "r²SCAN, with Bader's analysis of the density", "program": "our DFT code", "known_error": "In our tests on over 100 crystals, our DFT code's and VASP's mean charges of an element differed by 0.01 e in the median, and by about 0.3 e at most, in perchlorates, where our DFT code's match a calculation with all the electrons."}, "notes": ["Sites are numbered by element in the order of the structure's list, and are given only where an element's atoms differ by 0.05 e or more.", "A Bader charge is not an oxidation state: in a salt it's usually smaller, and in an alloy it also counts how the atoms share the space.", "Our own script averages the atoms' charges, and gives any maximum of the density on a bond between two like atoms of a non-metal or metalloid to those atoms.", "Electrons between the atoms, as in an electride, count as an atom's unless the density has a maximum there.", "The remaining notes are on the crystal's structure and ground state.", "r²SCAN puts the magnetic metals Cr, Fe and Co too low in energy beside many of their compounds, so one that has been made can seem unstable, most of all where that element is among its competing phases.", "r²SCAN can give a metal moments that are too large, or that the real one lacks, and can choose the wrong order."], "structure": {"cell": {"a": 3.06, "c": 12.12}, "sites": [["Ti", "1a", 0, 0, 0], ["Ti", "2g", 0, 0, 0.2542], ["Cr", "1b", 0, 0, 0.5], ["Ru", "2h", 0.5, 0.5, 0.1264], ["Ru", "2h", 0.5, 0.5, 0.3769]], "relaxed_in": "r²SCAN", "starting_structure": "a calculated one from the Alexandria database"}, "values": {"mean_charges_e": {"Ti": 1.45, "Cr": 0.83, "Ru": -1.3}, "charges_of_unlike_sites_e": {"Ru1": -1.42, "Ru2": -1.18}, "mean_basin_volumes_Å3": {"Ti": 9.0, "Cr": 10.2, "Ru": 19.0}}, "ground_state": {"method": "r²SCAN", "program": "our DFT code", "energy_above_hull_meV_per_atom": 51, "magnetic_order": "antiferromagnetic"}, "run_times": {"this_property": ["Our DFT code, r²SCAN single point with Bader charges (16 atoms, 512 k-points, spin-polarised): 1.8 min on 16 vCPUs (Intel Xeon)."]}}